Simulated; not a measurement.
{"formula": "CdGeAs2", "space_group": "I-42d", "property": "an insulator's optical gap, which is its quasiparticle gap less the exciton's binding", "method": {"name": "G₀W₀ with the Wannier–Mott model, starting from the crystal as relaxed in r²SCAN+rVV10", "program": "dft", "as_run": ["Optical gap by G₀W₀, with the Wannier–Mott model in place of the Bethe–Salpeter equation, in the DFT code, from r²SCAN's states on its structure from r²SCAN+rVV10. Spin–orbit coupling, phonons and the ions' screening are left out."], "by_quantity": ["optical gap: G₀W₀ and the Wannier–Mott model, for the lowest exciton, which may be dark or indirect; with the binding by the Wannier–Mott model"], "in_general": "The lowest singlet exciton's binding energy is taken off G₀W₀'s gap from r²SCAN, which copper can make 1 eV too low. Spin–orbit coupling, phonons and the ions' screening are left out. The result missed 45 measured optical gaps above 3 eV by 0.4 eV on average, against HSE06's 0.8. It was 0.3 eV too high in d⁰ and f⁰ oxides under 5 eV, probably partly because our basis is incomplete, and averaged 0.3 too low above 5 eV. The DFT code calculates the quasiparticle levels and solves the equation. Our own scripts extrapolate both in k-points and basis, subtract the binding from the gap, and use the Wannier–Mott formula for an exciton that is too wide.", "caveats": ["No parameter was fitted to measurement, but r²SCAN is G₀W₀'s usual start here because it came nearest to measured gaps in tests, which may have included this crystal."]}, "notes": ["Optical gap by G₀W₀, with the Wannier–Mott model in place of the Bethe–Salpeter equation, in the DFT code, from r²SCAN's states on its structure from r²SCAN+rVV10. Spin–orbit coupling, phonons and the ions' screening are left out."], "caution": "Some of these results are doubtful; see the notes after them.", "values": {"optical_gap_by_G₀W₀_and_the_Wannier–Mott_model_in_eV": "0.42 (with the binding by the Wannier–Mott model)", "energy_of_the_lowest_direct_exciton_by_G₀W₀_and_the_Wannier–Mott_model_in_eV": 0.42, "excess_of_the_least_direct_gap_over_the_band_gap_by_G₀W₀_before_the_exciton_in_eV": 0, "binding_energy_of_the_exciton_that_the_optical_gap_counts_in_eV": "0.0 (by the Wannier–Mott model)", "band_gap_by_G₀W₀_before_the_exciton_in_eV": 0.42, "is_found_to_have_a_dark_or_weak_lowest_exciton_with_no_bright_line_within_0.4_eV_(counted_as_no_if_its_brightness_isn't_calculated)": false}, "structure": {"cell": {"a": 5.956, "c": 11.243}, "sites": [["Cd", "4a", 0, 0, 0], ["Ge", "4b", 0, 0, 0.5], ["As", "8d", 0.2784, 0.25, 0.125]], "relaxed_in": "r²SCAN+rVV10", "starting_structure": "a calculated one from the Materials Project"}, "notes_on_the_results": {"notes": ["Band gap by G₀W₀: 0.42 eV, direct, at Γ.", "The bands' curvature at r²SCAN's least direct gap suggests an exciton with a radius of 488 Å, too wide for the equation's k-meshes, so the equation wasn't tried. The Wannier–Mott model stands in, with r²SCAN's masses and an electronic permittivity of 14.32 by perturbation theory. It gives a binding energy of 0.00 eV. The exciton's brightness isn't calculated.", "Optical gap: 0.42 eV, with a numerical error of about 0.06 eV.", "In r²SCAN the edge states lie only 0.18 eV apart, which screens too strongly, so one step of GW from it is unreliable."], "on_the_method": {"caveats": ["The bands' curvature at r²SCAN's least direct gap suggests an exciton with a radius of 488 Å, too wide for the equation's k-meshes, so the equation wasn't tried. The Wannier–Mott model stands in, with r²SCAN's masses and an electronic permittivity of 14.32 by perturbation theory. It gives a binding energy of 0.00 eV."], "uncertainty_of_the_calculation": {"optical gap": "0.06 eV"}}}, "run_times": {"this_calculation": ["G₀W₀@r²SCAN quasiparticle energies with their ground state, 5 runs (8 atoms): from 34 s (4 k-points, 517 bands, 100 eV screening cutoff) to 13 min (4 k-points, 1,963 bands, 260 eV screening cutoff) on 4 vCPUs (AMD EPYC), summing to 22 min.", "G₀W₀@r²SCAN quasiparticle energies with their ground state (8 atoms, 75 k-points, 517 bands, 100 eV screening cutoff): 12 min on 16 vCPUs (Intel Xeon).", "r²SCAN+rVV10 single point with band energies (8 atoms, 147 k-points, bands at 11 k-points): 14 s on 4 vCPUs (AMD EPYC).", "r²SCAN single point, 2 runs (8 atoms): 9 s (75 k-points) and 12 s (200 k-points) on 4 vCPUs (AMD EPYC).", "r²SCAN single point with band energies, 4 runs (8 atoms): from 10 s (147 k-points, bands at 3 k-points) to 40 s (147 k-points, bands at 70 k-points) on 4 vCPUs, summing to 85 s.", "r²SCAN DFPT permittivity and Born charges with their ground state (8 atoms, 432 k-points, 1,008-point k-mesh for the field's response in a reduced basis): 8.1 min on 16 vCPUs (AMD EPYC).", "Together these used 6.9 vCPU-hours."]}}